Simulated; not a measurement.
{"formula": "VSe", "space_group": "P6_3/mmc", "property": "electronic permittivity and Born charges", "method": {"name": "HSE06 perturbation theory, with the ions held, on the structure from r²SCAN, in its magnetic order and averaged over that order's domains", "program": "dft", "known_error": "In our tests of HSE06 on 15 magnetic insulators, beside four in which it gave no value or didn't finish, the electronic permittivity was typically 6% from the measured one, and no crystal's mean error was much over 10%, except in two compounds of Eu, whose values were 20 and 51% too high."}, "notes": ["The indices and the reflectance, at normal incidence, hold well below the gap and above the vibrations, and the polarisability is by Clausius and Mossotti's relation. A single permittivity is a mean over directions, and the single index and the reflectance follow from the mean electronic permittivity. The principal indices are listed lowest first, and the birefringence is their spread.", "Tensors have x along a and y in the plane of a and b, and a Born tensor is that of the atom at its site's listed position, with a row for each direction of the field.", "The structure's stability wasn't tested in HSE06.", "The remaining notes are on the crystal's structure and ground state.", "A non-collinear magnetic order, of which none was calculated, may be lower.", "r²SCAN can choose the wrong magnetic order, or give one to a crystal that really has none."], "caution": "Some of these results are doubtful; see the notes after them.", "structure": {"cell": {"a": 3.75, "c": 6.048}, "sites": [["V", "2a", 0, 0, 0], ["Se", "2c", "1/3", "2/3", 0.25]], "relaxed_in": "r²SCAN", "starting_structure": "a measured one from the Crystallography Open Database"}, "values": {"electronic_permittivity": 8.22, "refractive_index": 2.87, "principal_refractive_indices": [2.819, 2.819, 2.962], "birefringence": 0.144, "reflectance_below_the_gap": 0.233, "electronic_polarisability_Å3_per_formula_unit": 6.21, "electronic_permittivity_tensor": [[7.94, 0, 0], [0, 7.94, 0], [0, 0, 8.77]], "born_charges_e": [{"site": "V", "mean": 1.49, "tensor": [[1.35, 0, 0], [0, 1.35, 0], [0, 0, 1.78]]}, {"site": "Se", "mean": -1.49, "tensor": [[-1.35, 0, 0], [0, -1.35, 0], [0, 0, -1.78]]}]}, "ground_state": {"method": "r²SCAN", "program": "dft", "energy_above_hull_meV_per_atom": 0, "magnetic_order": "antiferromagnetic"}, "notes_on_the_results": {"notes": ["The field's k-mesh was a little too coarse. So HSE06's response is corrected by half of the change that PBEsol+U shows from that mesh to a converged one, since HSE06's electronic permittivity changed by about that share in our tests. Uncorrected, the mean electronic permittivity is 8.14.", "Where the gap without exact exchange is narrow or closed, as it is here, HSE06's electronic permittivity can be far off.", "The remaining notes are on the crystal's structure and ground state.", "Its volume ends 11% larger than in the measured structure from which it began, which is beyond the usual error.", "In its magnetic order, a distortion strains the crystal by up to 0.9% and shifts atoms by up to 0.08 Å, which is averaged out in the structure that is given.", "Without a U, the gap in r²SCAN of a compound with moments on an open d shell can be several times too narrow."]}, "run_times": {"this_property": ["HSE06 single point (16 atoms, 36 k-points, spin-polarised): 2.5 min on 16 vCPUs (AMD EPYC).", "HSE06 DFPT permittivity and Born charges with their ground state (16 atoms, 36 k-points, spin-polarised): 33 min on 32 vCPUs (AMD EPYC).", "PBEsol+U single point, 2 runs (16 atoms, spin-polarised): 26 s (36 k-points) and 32 s (150 k-points) on 4 vCPUs.", "PBEsol+U single point with band energies, 4 runs (16 atoms, 150 k-points, spin-polarised): from 16 s (bands at 61 k-points) to 26 s (bands at 74 k-points) on 16 vCPUs (AMD EPYC), summing to 84 s.", "PBEsol+U DFPT permittivity and Born charges with their ground state (16 atoms, 36 k-points, spin-polarised): 2.8 min on 16 vCPUs (AMD EPYC).", "PBEsol+U DFPT permittivity and Born charges with their ground state (16 atoms, 54 k-points, 360-point k-mesh for the field's response in a reduced basis, spin-polarised): 6.6 min on 32 vCPUs (Intel Xeon).", "Together these used 23 vCPU-hours."]}}